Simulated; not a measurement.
{"formula": "Ca4Cu3Zn2As5", "space_group": "P6_3/mmc", "property": "spin–orbit splittings at the band edges", "method": {"name": "r²SCAN with spin–orbit coupling", "program": "dft", "known_error": "In our tests on 11 semiconductors with no atom heavier than tellurium, r²SCAN's split-off energies were typically 5% under the measured ones (in Carrier and Wei, arXiv:cond-mat/0403409), while its gaps are usually too narrow, and its spin splittings have had only one test against measurement (Sakano et al., arXiv:1205.3005)."}, "notes": ["The bands, and so the gap, were made self-consistent with spin–orbit coupling, with no atom moved.", "The crystal has an inversion, which with time reversal keeps every level twofold, so no band's spins are split."], "caution": "The crystal's structure or ground state is in some doubt; see the notes after the results.", "structure": {"cell": {"a": 4.156, "c": 37.765}, "sites": [["Ca", "4e", 0, 0, 0.0923], ["Ca", "4e", 0, 0, 0.1974], ["Cu", "2c", "1/3", "2/3", 0.25], ["Cu", "4f", "1/3", "2/3", 0.6442], ["Zn", "4f", "1/3", "2/3", 0.0243], ["As", "2d", "1/3", "2/3", 0.75], ["As", "4f", "1/3", "2/3", 0.1449], ["As", "4f", "1/3", "2/3", 0.5444]], "relaxed_in": "r²SCAN", "starting_structure": "a guess, made by putting other elements into another crystal's structure, and relaxing or resizing it with learned potentials"}, "values": {"r²SCAN_gap_without_the_coupling_eV": 0.14, "r²SCAN_gap_with_the_coupling_eV": 0.11, "valence_top_at": "Γ", "conduction_bottom_at": "Γ", "valence_spin_splitting_meV": 0, "valence_spin_splitting_coefficient_α_eV_Å": 0, "conduction_spin_splitting_meV": 0, "conduction_spin_splitting_coefficient_α_eV_Å": 0}, "ground_state": {"method": "r²SCAN", "program": "dft", "energy_above_hull_meV_per_atom": 0, "magnetic_order": "none"}, "notes_on_the_results": {"notes": ["Without the coupling, neither edge is a threefold level that lies clear of the other bands, so no split-off energy is given.", "The remaining notes are on the crystal's structure and ground state.", "In r²SCAN, a gap as narrow as this crystal's is often half the real one, or less."]}, "run_times": {"this_property": ["r²SCAN+SOC single point with band energies (28 atoms, 49 k-points, with a search for the band edges over many further k-points): 97 s on 16 vCPUs (Intel Xeon)."]}}